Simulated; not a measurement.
{"formula": "RbAuPSe2S", "space_group": "C2/m", "property": "Bader charges", "method": {"name": "r²SCAN+rVV10, with Bader's analysis of the density", "program": "our DFT code", "known_error": "In our tests on over 100 crystals, our DFT code's and VASP's mean charges of an element differed by 0.01 e in the median, and by about 0.3 e at most, in perchlorates, where our DFT code's match a calculation with all the electrons."}, "notes": ["A Bader charge is not an oxidation state: in a salt it's usually smaller, and in an alloy it also counts how the atoms share the space.", "Our own script averages the atoms' charges, and gives any maximum of the density on a bond between two like atoms of a non-metal or metalloid to those atoms.", "The values leave out spin–orbit coupling.", "The remaining notes are on the crystal's structure and ground state.", "The gap in r²SCAN+rVV10 is typically 20 to 30% too narrow, by our tests."], "values": {"mean_charges_e": {"Rb": 0.83, "Au": -0.03, "P": 0.84, "Se": -0.35, "S": -0.94}, "mean_basin_volumes_Å3": {"Rb": 27.1, "Au": 29.8, "P": 13.1, "Se": 29.6, "S": 32.5}}, "structure": {"cell": {"a": 12.181, "b": 7.193, "c": 8.1, "beta": 114.34}, "sites": [["Rb", "4i", 0.2019, 0, 0.7566], ["Au", "4g", 0, 0.2364, 0], ["P", "4i", 0.476, 0, 0.3495], ["Se", "8j", 0.0737, 0.2451, 0.3261], ["S", "4i", 0.2988, 0, 0.2124]], "relaxed_in": "r²SCAN+rVV10", "starting_structure": "a calculated one from the Open Quantum Materials Database"}, "ground_state": {"method": "r²SCAN+rVV10", "program": "our DFT code", "energy_above_hull_meV_per_atom": 1, "magnetic_order": "none"}, "run_times": {"this_property": ["Our DFT code, r²SCAN+rVV10 single point with Bader charges (12 atoms, 135 k-points): 19 s on 16 vCPUs (Intel Xeon)."]}}